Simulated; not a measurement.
{"formula": "Pb2B2O5", "space_group": "P1", "property": "second-order optical susceptibility", "method": {"name": "r²SCAN perturbation theory to third order, for the electrons at low frequency with the ions held", "program": "The DFT code, with our own scripts for the figures over directions", "known_error": "In our tests on 17 crystals with gaps over 1.5 eV in r²SCAN, a main entry was typically 15% from the one measured with infrared light and at worst 3 times it, in NaNO₂, and small entries were far rougher."}, "notes": ["The response has local fields but no excitons, and keeps r²SCAN's own gap, which is about 3.2 eV on its k-mesh, though a mesh can miss the band edges.", "d is half of χ⁽²⁾, in Voigt's notation with x along a and y in the plane of a and b. Symmetry, and Kleinman's at low frequency, gives the entries that aren't listed, and all change sign in the inverted crystal.", "A powder's d is Kurtz and Perry's root mean square over orientations, which ignores phase matching. The largest d is a size, without its sign.", "Where a cation has a lone pair, as Pb, Bi and Sn can, r²SCAN can greatly overstate the polar distortion, as it did in PbTiO₃ and Sn₂P₂S₆.", "The tests that give the known error had no compound of Pb.", "The values leave out spin–orbit coupling.", "The remaining notes are on the crystal's structure and ground state.", "The gap in r²SCAN is typically 20 to 30% too narrow, by our tests.", "With spin–orbit coupling a gap in r²SCAN is usually too narrow, so it needn't be nearer the real one than the gap without."], "values": {"powder_d_pm_per_V": 3.15, "largest_d_with_pump_and_harmonic_polarised_alike_pm_per_V": 5.2, "light_polarised_for_that_d": "at θ = 53° from z and φ = 23° from x", "d_pm_per_V": {"d33": -3.58, "d31": 2.4, "d13": 2.37, "d14": 1.75, "d12": -1.34, "d16": 1.22, "d23": 0.89, "d32": -0.68, "d11": -0.54, "d22": -0.06}, "refractive_indices_for_light_polarised": {"at θ = 71° from z and φ = −172° from x": 2.0, "at θ = 62° from z and φ = 88° from x": 2.047, "at θ = 35° from z and φ = −52° from x": 2.076}, "miller_ratio_pm_per_V": 0.099}, "structure": {"cell": {"a": 6.999, "b": 7.243, "c": 7.843, "alpha": 76.39, "beta": 76.63, "gamma": 73.66}, "sites": [["Pb", "1a", 0, 0, 0], ["Pb", "1a", 0.0168, 0.0841, 0.4871], ["Pb", "1a", 0.1926, 0.5564, 0.328], ["Pb", "1a", 0.566, 0.9541, 0.8559], ["Pb", "1a", 0.6642, 0.4707, 0.6621], ["Pb", "1a", 0.7514, 0.4872, 0.1711], ["B", "1a", 0.0431, 0.6396, 0.7983], ["B", "1a", 0.1895, 0.3099, 0.6991], ["B", "1a", 0.2023, 0.3453, 0.0069], ["B", "1a", 0.4906, 0.8596, 0.3942], ["B", "1a", 0.5234, 0.1634, 0.1583], ["B", "1a", 0.53, 0.1572, 0.4825], ["O", "1a", 0.0334, 0.2586, 0.0983], ["O", "1a", 0.0455, 0.1889, 0.7305], ["O", "1a", 0.0782, 0.5215, 0.6735], ["O", "1a", 0.117, 0.562, 0.9557], ["O", "1a", 0.305, 0.266, 0.8427], ["O", "1a", 0.3255, 0.2877, 0.5236], ["O", "1a", 0.3445, 0.3235, 0.1262], ["O", "1a", 0.4699, 0.9702, 0.2272], ["O", "1a", 0.4866, 0.6675, 0.4335], ["O", "1a", 0.5153, 0.9504, 0.5223], ["O", "1a", 0.614, 0.2102, 0.2933], ["O", "1a", 0.6627, 0.1712, 0.5965], ["O", "1a", 0.6709, 0.1463, 0.9938], ["O", "1a", 0.9023, 0.4318, 0.407], ["O", "1a", 0.9314, 0.8271, 0.7695]], "relaxed_in": "r²SCAN", "starting_structure": "a calculated one from the Materials Project"}, "ground_state": {"method": "r²SCAN", "program": "dft", "energy_above_hull_meV_per_atom": 0, "magnetic_order": "none"}, "notes_on_the_results": {"notes": ["Miller's ratio is the powder's d over the cube of the mean linear susceptibility. The run bounds its own numerical error at 0.01 pm/V in an entry of d."]}, "run_times": {"this_property": ["r²SCAN DFPT Raman tensors and χ⁽²⁾ with their ground state (27 atoms, 18 k-points, 3×3×3 k-mesh for the density and further k-points of its own for the field's response): 2.4 min on 16 vCPUs (AMD EPYC)."]}}